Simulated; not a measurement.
{"material": "amorphous SiO₂/largely crystalline HfO₂ with an oxide layer of 50% Li and 50% Lu", "family": "dipole layers between amorphous silica and largely crystalline hafnia", "design": {"dopant": "Li", "codopant": "Lu", "share": 50}, "added_cations_1e14_per_cm2": {"Li": 3.63, "Lu": 3.63}, "method": "Learned potentials made this structure. NEP89 quenched the two films, and PET-MAD relaxed them, and then, with every mass set to 25 u, melted the middle of the stack at 5000 K, held it at 3200 K for 4.5 ps, cooled it to 1400 K in 9 ps and then to 100 K, and relaxed it. r²SCAN at 500 eV (PAW, Γ point, dipole correction) then relaxed it for up to 12 steps, towards 0.12 eV/Å. Atoms tagged 0 stayed where the potentials put them, and those tagged 2 moved as one body. The undoped stacks' and crystalline oxides' values were calculated beforehand in the DFT code, with the same PAW files. A threshold shift is the vacuum step of a blank, which is the same stack with a layer of HfO₂, less this stack's.", "check_against_measurements": "This method missed its check: for six elements, differences between mean shifts were 0.32 V off, where 0.25 was allowed and predicting no change gives 0.44. That supports a large change's direction, and not its size. The other quantities are unchecked. No measured shift was compared for Li. No measured shift was compared for Lu.", "limits": "There is no silicon channel, gate metal or fixed charge, and the layer was put at the interface by hand. The potentials have no explicit long-range electrostatics. PET-MAD's energies favour large dipoles more than r²SCAN's do, so it probably exaggerates differences between layers. The slab's free faces can set its gap. The melt's height is fixed by an assumed volume for each oxide, which the added thickness mostly repeats.", "note": "This is one small glass. Its step scatters from glass to glass by 0.6 to 1.2 V, depending on the layer, so only the mean of many is a prediction. A state's shares are as the DFT code divides it among the atoms, and another division would give other shares.", "zero_of_the_shifts": "The blank only adds HfO₂ to HfO₂, which should shift nothing, yet its vacuum step lies 0.26 ± 0.05 V from that of the stack with no layer, for an unknown cause. So the zero of these shifts is unsure by about that much, and those from the blank were mostly more negative than the measured ones.", "threshold_shift_of_all_cells_V": {"mean": -0.632, "standard_error": 0.084, "cells": 128, "mean_from_the_stack_with_no_layer": -0.367}, "r2SCAN": {"vacuum_step_hafnia_less_silica_eV": 0.327, "slab_gap_eV": 3.684, "highest_filled_state_shares": {"O": 0.95, "Si": 0.0, "Hf": 0.05, "Lu": 0.0, "Li": 0.0}, "lowest_empty_state_shares": {"O": 0.65, "Si": 0.32, "Hf": 0.0, "Lu": 0.01, "Li": 0.02}, "threshold_shift_V": -1.617, "largest_force_left_eV_per_angstrom": 0.084, "dopants": {"Li": {"effective_coordination_number": 2.91, "oxygen_bond_angstrom": 1.987, "share_of_its_oxygens_on_Si": 0.8, "share_of_its_oxygens_on_Hf": 0.4}, "Lu": {"effective_coordination_number": 4.87, "oxygen_bond_angstrom": 2.178, "share_of_its_oxygens_on_Si": 0.35, "share_of_its_oxygens_on_Hf": 0.65}}, "Si_O_Si_bridges": 41, "oxygens_on_one_Si": 13, "O_O_bonds": 0}, "structure_from_the_learned_potentials": {"cell_angstrom": [10.5, 10.5, 28.0], "elements": "O Si O Si O O O Si Si Si Si O O O O O O O Si O O O O O O O O Si Si O O O Si Si Si Si O O O O O Si O Si Si O O Si O O O Si Si Si O O Si O O O O O O O O O O Si Si O O Si O O O Hf Hf O O O O Hf Hf O O Hf O O O Hf Hf O Hf O O O O O O Hf Hf Hf O Hf Hf O O O O O O O O O Hf Hf Hf O O O O Hf Hf O O O Hf O O Hf O Hf Hf O Hf O O O O Hf O O O O O Lu O O O Lu Lu Lu O O Li Li O Li Li O", "tags": "0001110010001000011100110010001011000011000011100001111111001111101111101221112211222212211111211122221112111111111222212222221111212121221222221111111111111111", "positions_angstrom": [[5.39, 8.342, 5.71], [2.246, 3.444, 5.793], [2.34, 6.485, 7.778], [1.591, 0.152, 13.436], [8.92, 5.077, 10.54], [6.925, 7.365, 12.484], [1.194, 2.421, 5.076], [0.856, 8.887, 6.292], [7.486, 4.723, 9.916], [4.861, 2.137, 6.408], [2.404, 6.354, 6.148], [0.125, 1.775, 7.401], [10.061, 9.913, 10.042], [1.341, 10.381, 5.854], [5.27, 7.155, 8.025], [6.27, 3.005, 6.42], [5.158, 4.375, 8.268], [3.177, 3.742, 9.932], [0.338, 0.744, 10.663], [4.476, 6.321, 12.034], [3.773, 2.955, 5.501], [7.704, 4.504, 8.304], [4.713, 1.836, 11.576], [2.852, 4.354, 12.675], [3.962, 6.274, 5.78], [1.108, 8.76, 7.889], [2.337, 7.677, 10.144], [6.443, 4.4, 7.273], [5.823, 9.786, 6.323], [7.312, 9.922, 5.734], [7.638, 0.217, 10.403], [1.628, 7.661, 5.553], [4.342, 4.983, 13.002], [6.007, 2.778, 11.658], [0.986, 2.712, 8.381], [5.941, 8.342, 8.881], [6.418, 5.698, 6.281], [5.719, 9.681, 7.952], [1.459, 0.431, 11.815], [0.362, 0.827, 14.203], [4.353, 1.982, 7.959], [0.433, 1.247, 5.897], [5.031, 0.62, 5.85], [8.786, 10.09, 6.287], [8.253, 0.82, 11.816], [5.345, 8.205, 10.387], [1.547, 9.078, 13.665], [1.553, 7.498, 8.791], [9.752, 8.802, 6.024], [9.444, 0.815, 5.435], [1.853, 4.984, 5.458], [1.332, 5.133, 12.801], [10.426, 5.231, 9.957], [5.874, 6.991, 11.381], [9.626, 1.606, 11.347], [0.232, 4.367, 13.645], [9.948, 1.238, 15.453], [6.79, 3.305, 10.349], [0.121, 3.906, 9.028], [8.699, 10.322, 7.902], [7.604, 8.404, 9.165], [6.445, 5.879, 10.318], [5.61, 4.074, 12.544], [0.165, 6.596, 9.125], [1.258, 1.654, 9.623], [2.088, 3.343, 7.392], [0.981, 5.192, 11.19], [8.509, 9.773, 9.398], [4.05, 3.353, 8.74], [7.087, 1.818, 12.457], [5.915, 10.002, 16.975], [5.295, 6.881, 6.423], [5.648, 9.42, 14.194], [7.844, 0.575, 22.92], [7.516, 9.325, 21.107], [4.792, 6.131, 18.799], [7.59, 0.701, 17.378], [1.036, 7.665, 19.307], [10.285, 0.58, 22.869], [4.987, 9.332, 20.911], [9.175, 2.601, 15.122], [3.094, 5.449, 16.241], [1.153, 4.075, 21.396], [2.593, 4.074, 22.922], [5.034, 7.58, 22.869], [8.99, 5.825, 22.496], [0.664, 8.986, 16.806], [7.844, 4.075, 22.924], [2.266, 2.325, 21.108], [0.086, 2.317, 18.674], [8.465, 6.569, 16.362], [8.879, 0.139, 15.928], [0.078, 3.941, 15.625], [6.184, 0.729, 19.273], [2.594, 0.574, 22.922], [4.168, 3.632, 17.05], [9.453, 7.024, 18.053], [3.508, 1.267, 17.99], [7.516, 2.326, 21.108], [3.738, 5.824, 22.497], [3.739, 9.324, 22.496], [6.403, 4.077, 21.397], [1.591, 6.588, 13.387], [0.646, 5.785, 18.498], [10.183, 9.013, 18.568], [2.266, 9.325, 21.107], [5.089, 2.325, 14.897], [6.419, 7.341, 19.32], [0.806, 0.422, 19.142], [1.13, 3.98, 19.345], [9.999, 4.257, 17.539], [5.69, 4.255, 19.225], [7.682, 4.853, 15.8], [2.811, 5.781, 18.222], [5.897, 3.938, 15.925], [1.153, 0.575, 21.396], [8.99, 2.326, 22.497], [10.285, 4.08, 22.866], [10.239, 2.332, 20.912], [9.5, 7.407, 14.886], [7.844, 7.575, 22.921], [1.154, 7.575, 21.394], [8.989, 9.325, 22.496], [2.594, 7.574, 22.92], [10.238, 9.334, 20.91], [10.237, 5.834, 20.91], [5.923, 9.212, 18.821], [4.344, 8.209, 18.146], [8.163, 9.506, 18.409], [1.052, 7.804, 15.191], [2.266, 5.824, 21.107], [5.021, 2.397, 18.694], [6.403, 7.575, 21.396], [3.034, 7.395, 15.618], [6.403, 0.575, 21.395], [0.57, 1.843, 16.587], [7.516, 5.824, 21.11], [10.285, 7.58, 22.866], [6.436, 2.418, 17.203], [3.739, 2.324, 22.498], [4.988, 2.331, 20.913], [5.034, 4.079, 22.868], [5.035, 0.577, 22.868], [4.987, 5.834, 20.912], [0.932, 5.957, 16.319], [3.137, 2.002, 16.013], [7.039, 7.742, 15.89], [8.496, 10.198, 12.893], [4.523, 5.127, 14.59], [4.994, 8.276, 15.952], [5.063, 0.777, 13.512], [7.672, 8.614, 13.952], [2.965, 0.793, 14.034], [5.184, 5.913, 16.843], [2.551, 10.231, 18.533], [2.957, 2.601, 11.426], [2.082, 3.772, 15.567], [3.055, 5.934, 10.52], [1.947, 7.959, 12.043], [8.787, 1.794, 18.482]]}, "structure_after_r2SCAN": {"cell_angstrom": [10.5, 10.5, 28.0], "elements": "O Si O Si O O O Si Si Si Si O O O O O O O Si O O O O O O O O Si Si O O O Si Si Si Si O O O O O Si O Si Si O O Si O O O Si Si Si O O Si O O O O O O O O O O Si Si O O Si O O O Hf Hf O O O O Hf Hf O O Hf O O O Hf Hf O Hf O O O O O O Hf Hf Hf O Hf Hf O O O O O O O O O Hf Hf Hf O O O O Hf Hf O O O Hf O O Hf O Hf Hf O Hf O O O O Hf O O O O O Lu O O O Lu Lu Lu O O Li Li O Li Li O", "tags": "0001110010001000011100110010001011000011000011100001111111001111101111101221112211222212211111211122221112111111111222212222221111212121221222221111111111111111", "positions_angstrom": [[5.39, 8.342, 5.71], [2.246, 3.444, 5.793], [2.34, 6.485, 7.778], [1.594, 0.071, 13.354], [8.93, 5.105, 10.53], [6.919, 7.3, 12.464], [1.194, 2.421, 5.076], [0.856, 8.887, 6.292], [7.501, 4.714, 9.915], [4.861, 2.137, 6.408], [2.404, 6.354, 6.148], [0.125, 1.775, 7.401], [10.061, 9.878, 10.017], [1.341, 10.381, 5.854], [5.27, 7.155, 8.025], [6.27, 3.005, 6.42], [5.158, 4.375, 8.268], [3.156, 3.732, 9.916], [0.343, 0.712, 10.625], [4.459, 6.262, 11.975], [3.773, 2.955, 5.501], [7.704, 4.504, 8.304], [4.756, 1.786, 11.456], [2.854, 4.259, 12.594], [3.962, 6.274, 5.78], [1.108, 8.76, 7.889], [2.345, 7.658, 10.138], [6.443, 4.4, 7.273], [5.823, 9.786, 6.323], [7.312, 9.922, 5.734], [7.634, 0.216, 10.363], [1.628, 7.661, 5.553], [4.33, 4.91, 12.929], [6.044, 2.726, 11.613], [0.986, 2.712, 8.381], [5.941, 8.342, 8.881], [6.418, 5.698, 6.281], [5.719, 9.681, 7.952], [1.485, 0.376, 11.738], [0.361, 0.772, 14.077], [4.353, 1.982, 7.959], [0.433, 1.247, 5.897], [5.031, 0.62, 5.85], [8.786, 10.09, 6.287], [8.272, 0.785, 11.781], [5.352, 8.193, 10.385], [1.532, 8.998, 13.569], [1.553, 7.498, 8.791], [9.752, 8.802, 6.024], [9.444, 0.815, 5.435], [1.853, 4.984, 5.458], [1.342, 5.05, 12.749], [10.43, 5.241, 9.939], [5.861, 6.951, 11.36], [9.638, 1.581, 11.304], [0.214, 4.26, 13.524], [9.942, 1.157, 15.335], [6.858, 3.271, 10.331], [0.121, 3.906, 9.028], [8.699, 10.322, 7.902], [7.606, 8.388, 9.144], [6.436, 5.855, 10.284], [5.609, 4.022, 12.469], [0.159, 6.602, 9.098], [1.262, 1.639, 9.6], [2.088, 3.343, 7.392], [1.014, 5.202, 11.137], [8.51, 9.754, 9.388], [4.078, 3.339, 8.764], [7.111, 1.773, 12.434], [5.932, 9.93, 16.864], [5.295, 6.881, 6.423], [5.678, 9.358, 14.114], [7.872, 0.496, 22.793], [7.544, 9.246, 20.979], [4.807, 6.061, 18.694], [7.6, 0.63, 17.248], [1.073, 7.599, 19.182], [10.313, 0.501, 22.742], [5.016, 9.253, 20.783], [9.156, 2.513, 15.014], [3.087, 5.387, 16.144], [1.182, 3.996, 21.268], [2.621, 3.995, 22.795], [5.062, 7.501, 22.741], [9.018, 5.746, 22.368], [0.68, 8.947, 16.708], [7.872, 3.996, 22.797], [2.295, 2.246, 20.98], [0.104, 2.232, 18.569], [8.482, 6.482, 16.302], [8.864, 0.043, 15.766], [0.056, 3.865, 15.525], [6.222, 0.662, 19.141], [2.622, 0.495, 22.794], [4.16, 3.558, 16.945], [9.473, 6.966, 17.973], [3.522, 1.179, 17.872], [7.544, 2.248, 20.981], [3.767, 5.746, 22.369], [3.768, 9.245, 22.368], [6.432, 3.998, 21.27], [1.637, 6.482, 13.365], [0.675, 5.716, 18.409], [10.2, 8.946, 18.484], [2.294, 9.246, 20.98], [5.07, 2.278, 14.784], [6.446, 7.255, 19.186], [0.826, 0.346, 19.017], [1.154, 3.896, 19.212], [10.0, 4.208, 17.426], [5.712, 4.176, 19.082], [7.693, 4.777, 15.713], [2.824, 5.711, 18.116], [5.903, 3.876, 15.847], [1.181, 0.496, 21.269], [9.018, 2.247, 22.37], [10.313, 4.002, 22.738], [10.267, 2.253, 20.784], [9.507, 7.33, 14.816], [7.873, 7.496, 22.794], [1.182, 7.496, 21.266], [9.017, 9.246, 22.369], [2.622, 7.495, 22.792], [10.266, 9.256, 20.783], [10.266, 5.755, 20.783], [5.961, 9.137, 18.712], [4.37, 8.136, 18.046], [8.195, 9.446, 18.283], [1.057, 7.74, 15.139], [2.294, 5.745, 20.98], [5.03, 2.317, 18.579], [6.432, 7.496, 21.268], [3.038, 7.346, 15.54], [6.431, 0.496, 21.268], [0.575, 1.762, 16.452], [7.545, 5.746, 20.982], [10.313, 7.501, 22.739], [6.44, 2.337, 17.078], [3.767, 2.245, 22.37], [5.017, 2.252, 20.786], [5.062, 4.0, 22.741], [5.063, 0.498, 22.74], [5.016, 5.755, 20.785], [0.94, 5.902, 16.223], [3.119, 1.946, 15.922], [7.056, 7.654, 15.831], [8.535, 10.116, 12.794], [4.514, 5.07, 14.506], [5.01, 8.194, 15.874], [5.078, 0.707, 13.438], [7.718, 8.563, 13.931], [2.972, 0.704, 13.942], [5.19, 5.83, 16.738], [2.563, 10.112, 18.384], [2.969, 2.522, 11.389], [2.066, 3.719, 15.465], [2.996, 5.863, 10.503], [1.966, 7.869, 12.04], [8.811, 1.727, 18.322]]}, "run_times": ["melt and quench of 2 cells with the learned potential PET-MAD, 64 runs (160 atoms): 1,886 to 5,383 s each on 4 vCPUs (AMD EPYC, Intel Xeon).", "r²SCAN relaxation, 128 runs (160 atoms): 102 to 1,441 s each on 16 vCPUs (AMD EPYC, Intel Xeon).", "HSE06 single point, 4 runs (160 atoms): 375 to 519 s each on 16 vCPUs (AMD EPYC)."]}